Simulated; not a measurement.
{"formula": "TaRuSi", "space_group": "P-62m", "property": "Bader charges", "method": {"name": "r²SCAN, with Bader's analysis of the density", "program": "our DFT code", "known_error": "In our tests on over 100 crystals, our DFT code's and VASP's mean charges of an element differed by 0.01 e in the median, and by about 0.3 e at most, in perchlorates, where our DFT code's match a calculation with all the electrons."}, "notes": ["Sites are numbered by element in the order of the structure's list, and are given only where an element's atoms differ by 0.05 e or more.", "A Bader charge is not an oxidation state: in a salt it's usually smaller, and in an alloy it also counts how the atoms share the space.", "Our own script averages the atoms' charges, and gives any maximum of the density on a bond between two like atoms of a non-metal or metalloid to those atoms.", "Electrons between the atoms, as in an electride, count as an atom's unless the density has a maximum there.", "The values leave out spin–orbit coupling."], "caution": "The crystal's structure or ground state is in some doubt; see the notes after the results.", "structure": {"cell": {"a": 6.332, "c": 3.777}, "sites": [["Ta", "3f", 0.4231, 0, 0], ["Ru", "3g", 0.7516, 0, 0.5], ["Si", "1a", 0, 0, 0], ["Si", "2d", "1/3", "2/3", 0.5]], "relaxed_in": "r²SCAN", "starting_structure": "a calculated one from the Alexandria database"}, "values": {"mean_charges_e": {"Ta": 1.35, "Ru": -0.94, "Si": -0.41}, "charges_of_unlike_sites_e": {"Si1": 0.0, "Si2": -0.62}, "mean_basin_volumes_Å3": {"Ta": 13.6, "Ru": 16.7, "Si": 13.4}}, "ground_state": {"method": "r²SCAN", "program": "our DFT code", "energy_above_hull_meV_per_atom": 31, "magnetic_order": "none"}, "notes_on_the_results": {"notes": ["The remaining notes are on the crystal's structure and ground state.", "The crystal lies 31 meV per atom above another structure of this formula, one built by analogy with a form of TaFeSi, in space group Pnma."]}, "run_times": {"this_property": ["Our DFT code, r²SCAN single point with Bader charges (9 atoms, 832 k-points): 59 s on 4 vCPUs (Intel Xeon)."]}}